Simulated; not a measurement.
{"formula": "SrFePuO6", "space_group": "P-31c", "property": "effective masses", "method": {"name": "r²SCAN+U without spin–orbit coupling or phonons, as the bare bands' conductivity masses, averaged over each edge's carriers at 300 K", "program": "The DFT code and BoltzTraP2 26.3.1"}, "notes": ["A carrier's mass is the harmonic mean over directions.", "The distance to the next band is the least at one k-point, among the states within 0.1 eV of the edge.", "A density-of-states mass is that of one band with both spins which would hold as many carriers.", "The moments are held in their order, which a real crystal may have lost at 300 K. Another order, even of nearly the same energy, can halve or double a heavy mass.", "These masses can depend strongly on the U, and with the same U two codes differed by a quarter in one of our tests. Real carriers in such a crystal may hop as small polarons, which are left out.", "In reality an actinide's 5f bands are much changed by spin–orbit coupling and by correlation, which are left out, so the figures for any edge that is made of them are only a rough guide.", "The remaining notes are on the crystal's structure and ground state.", "A partly filled 5f shell has several states in r²SCAN, and a calculation can end in one that is up to 0.1 eV per atom above the lowest, with another gap and another ranking of the magnetic orders.", "r²SCAN puts the filled 5f levels of plutonium too high and the empty ones too low, so the real gap may be much wider than r²SCAN's, as it was by 1.5 to 2 eV in our tests of three dioxides.", "With spin–orbit coupling a gap in r²SCAN+U is usually too narrow, so it needn't be nearer the real one than the gap without.", "r²SCAN+U can choose the wrong magnetic order, or give one to a crystal that really has none."], "caution": "Some of these results are doubtful; see the notes after them.", "structure": {"cell": {"a": 5.334, "c": 10.715}, "sites": [["Sr", "2b", 0, 0, 0], ["Fe", "2c", "1/3", "2/3", 0.25], ["Pu", "2d", "2/3", "1/3", 0.25], ["O", "12i", 0.0042, 0.371, 0.6481]], "relaxed_in": "r²SCAN+U (U = 2.5 eV on Fe)", "starting_structure": "a calculated one from the Alexandria database"}, "values": {"electron_mass_mₑ": 17, "electron_masses_by_direction_mₑ": {"in the ab plane": 13, "along c": 41}, "electron_density_of_states_mass_mₑ": 9.8, "effective_density_of_conduction_states_at_300_K_per_cm3": 7.7e+20, "conduction_bottom_at": "Γ", "distance_to_the_next_conduction_band_of_its_spin_eV": 0.0, "distance_to_the_conduction_bottom_of_the_other_spin_eV": 0.16, "hole_mass_mₑ": 7.0, "hole_masses_by_direction_mₑ": {"in the ab plane": 5.5, "along c": 16}, "hole_density_of_states_mass_mₑ": 7.5, "effective_density_of_valence_states_at_300_K_per_cm3": 5.1e+20, "valence_top_at": "M", "distance_to_the_next_valence_band_of_its_spin_eV": 0.0, "distance_to_the_valence_top_of_the_other_spin_eV": 0.31}, "ground_state": {"method": "r²SCAN+U", "program": "dft", "energy_above_hull_meV_per_atom": 72, "magnetic_order": "ferromagnetic", "kind_of_order_is_decided_in_this_method": false}, "notes_on_the_results": {"notes": ["The gap of these bands, 1.60 eV, is well under HSE06's, 2.75, so their edges may be other states than the real ones, or have other shapes.", "The remaining notes are on the crystal's structure and ground state.", "The ground state's moments on plutonium are the spins alone, without the orbital moments that spin–orbit coupling brings. The real moments on plutonium, and their order, may be quite different, or they may vanish.", "The magnetic order is undecided, since the lowest states are too close to rank with confidence.", "The gap depends on the order: in r²SCAN+U and on the same k-points, another state, with opposed spins and no net moment, has a gap that is 0.07 eV wider."], "on_the_method": {"known_error": "We have no test on magnets or on bands as narrow as its electrons' and holes', whose masses depend strongly on the functional and the U, and whose real carriers often hop as small polarons."}}, "run_times": {"this_property": ["r²SCAN+U single point with band energies, 4 runs (18 atoms, 196 k-points, spin-polarised): from 32 s (bands at 35 k-points) to 67 s (bands at 320 k-points) on 16 vCPUs, summing to 3.4 min.", "BoltzTraP2, band interpolation and Boltzmann transport (18 atoms, 21 bands, 177 irreducible k-points): 7 s on 4 vCPUs (AMD EPYC).", "Together these used 55 vCPU-minutes."]}}